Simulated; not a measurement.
{"formula": "RbK2TaTe4", "space_group": "I-42m", "property": "effective masses", "method": {"name": "r²SCAN+rVV10 without spin–orbit coupling or phonons, as the bare bands' conductivity masses, averaged over each edge's carriers at 300 K", "program": "The DFT code and BoltzTraP2 26.3.1", "known_error": "In our tests against HSE06 with spin–orbit coupling, r²SCAN's mean masses were 8% off for the electrons of 12 semiconductors and 13% off for the holes of nine, which were mostly too light."}, "notes": ["A carrier's mass is the harmonic mean over directions.", "The distance to the next band is the least at one k-point, among the states within 0.1 eV of the edge.", "Spin–orbit coupling on its heavy atoms can change the masses markedly.", "Coordinates of k are in the reciprocal axes of the conventional cell.", "The remaining notes are on the crystal's structure and ground state.", "The gap in r²SCAN+rVV10 is typically 20 to 30% too narrow, by our tests.", "With spin–orbit coupling a gap in r²SCAN+rVV10 is usually too narrow, so it needn't be nearer the real one than the gap without."], "values": {"electron_mass_mₑ": 0.93, "electron_masses_by_direction_mₑ": {"in the ab plane": 1.0, "along c": 0.8}, "electron_density_of_states_mass_mₑ": 1.1, "effective_density_of_conduction_states_at_300_K_per_cm3": 3e+19, "conduction_bottom_at": "zone-boundary point k = (0, 0, 1)", "distance_to_the_next_conduction_band_eV": 0.0, "hole_mass_mₑ": 0.88, "hole_masses_by_direction_mₑ": {"in the ab plane": 0.89, "along c": 0.85}, "hole_density_of_states_mass_mₑ": 0.84, "effective_density_of_valence_states_at_300_K_per_cm3": 1.9e+19, "valence_top_at": "zone-boundary point k = (0, 0, 1)", "distance_to_the_next_valence_band_eV": 0.05}, "structure": {"cell": {"a": 8.451, "c": 8.755}, "sites": [["Rb", "2a", 0, 0, 0], ["K", "4c", 0, 0.5, 0], ["Ta", "2b", 0, 0, 0.5], ["Te", "8i", 0.1798, 0.1798, 0.3278]], "relaxed_in": "r²SCAN+rVV10", "starting_structure": "a calculated one from the Open Quantum Materials Database"}, "ground_state": {"method": "r²SCAN+rVV10", "program": "dft", "energy_above_hull_meV_per_atom": 26, "magnetic_order": "none"}, "run_times": {"this_property": ["r²SCAN+rVV10 single point with band energies (8 atoms, 3×3×3 k-mesh, bands at 27 k-points): 17 s on 4 vCPUs (Intel Xeon).", "r²SCAN+rVV10 single point with band energies, 4 runs (8 atoms, 3×3×3 k-mesh): from 13 s (bands at 96 k-points) to 27 s (bands at 320 k-points) on 16 vCPUs (Intel Xeon), summing to 88 s.", "BoltzTraP2, band interpolation and Boltzmann transport (8 atoms, 5 bands, 188 irreducible k-points): 3 s on 4 vCPUs (AMD EPYC).", "Together these used 25 vCPU-minutes."]}}